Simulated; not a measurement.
{"formula": "BaSr2AlO4F", "space_group": "I4/mcm", "property": "large polarons", "method": {"name": "r²SCAN, by Fröhlich's model and Feynman's solution of it, from the band masses, the Born charges and the vibrations at Γ", "program": "dft", "known_error": "In our tests on six simple semiconductors and halides, the electrons' coupling lay within 20% of the value that follows from measurements in five (listed by Devreese, arXiv:cond-mat/0004497) and was half of it in CuCl (whose measured phonon we took from memory), and holes, edges of d or f bands and compounds of Pb, Bi or Po weren't tested."}, "notes": ["Masses are in electron masses, at the polar phonons' energy from each band edge, and α is the Fröhlich coupling. The model leaves out short-range forces, which can trap a carrier whatever its α.", "Here k is in the reciprocal vectors of the cell that is given.", "The remaining notes are on the crystal's structure and ground state.", "The gap in r²SCAN is typically 20 to 30% too narrow, by our tests."], "caution": "Some of these results are doubtful; see the notes after them.", "values": {"electron_frohlich_coupling": 3.98, "electron_polaron_binding_meV": 223, "electron_polaron_mass_m_e": 3.0, "hole_frohlich_coupling": 5.59, "hole_polaron_binding_meV": null, "hole_polaron_mass_m_e": null, "mean_longitudinal_polar_phonon_meV": 53}, "structure": {"cell": {"a": 6.901, "c": 11.207}, "sites": [["Ba", "4a", 0, 0, 0.25], ["Sr", "8h", 0.1688, 0.6688, 0], ["Al", "4b", 0, 0.5, 0.25], ["O", "16l", 0.1384, 0.6384, 0.3535], ["F", "4c", 0, 0, 0]], "relaxed_in": "r²SCAN", "starting_structure": "a calculated one from the Materials Cloud three-dimensional crystals database, as copied in the data set Massive Atomic Diversity"}, "ground_state": {"method": "r²SCAN", "program": "dft", "energy_above_hull_meV_per_atom": 0, "magnetic_order": "none"}, "notes_on_the_results": {"notes": ["ε∞ is 3.30 and ε₀ is 13.3, and 1/ε∞ − 1/ε₀, as a mean over directions, is 0.228. The longitudinal polar modes that screen most lie between 40 and 96 meV.", "Electrons, at the zone-boundary point k = (0.5, 0.5, 0): the conductivity mass is 1.1, and α uses ⟨√m⟩² = 1.1. Summed over the polar modes, α is 3.98, and with a mean phonon of 53 meV the length √(ħ/2mω) is 7.9 Å. The polaron is bound by 223 meV, and its mass is 3.0. Another valley, 0.09 eV further from the gap, is left out.", "Holes, at the zone-boundary point k = (0.5, 0.5, 0): the conductivity mass is 2.0, and α uses ⟨√m⟩² = 2.3. Summed over the polar modes, α is 5.59, and with a mean phonon of 53 meV the length √(ħ/2mω) is 5.6 Å. The polaron is bound by 327 meV, and its mass is 19. With the band's anisotropy, the coupling is taken to add to the polaron's mass as α = 6.43 would in a round band. By direction and band, the masses run from about 1.4 to 7.2 or more, so one mass stands for them only roughly. The polaron's binding and mass count as no value, since so strongly coupled a carrier may well trap itself and hop, which a large polaron's model doesn't describe."]}, "run_times": {"this_property": ["r²SCAN DFPT Γ-point phonons, permittivity and Born charges with their ground state (18 atoms, 32 k-points, 64-point k-mesh for the field's response in a reduced basis): 1.7 min on 16 vCPUs (AMD EPYC).", "r²SCAN single point with band energies, 3 runs (18 atoms, 32 k-points): from 6 s (bands at 3 k-points) to 16 s (bands at 42 k-points) on 4 vCPUs (AMD EPYC), summing to 28 s.", "Together these used 29 vCPU-minutes."]}}